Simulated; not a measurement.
{"what": "the Si 2p XPS line, atom by atom", "series": ["the Si 2p line in this stack, by the atom's bonds and depth, with typical atoms of the commonest and the most unlike bondings"], "stack": "SiO₂ on diamond(111)", "model": "The clean cell has 294 atoms and is 10.1 × 11.0 Å in the plane. It repeats 10 Å of diamond and 10 Å of amorphous SiO₂, with no vacuum. In the plane the diamond has r²SCAN's lattice constant (a = 3.560 Å). The film is one small, fully bonded network of about 2.2 g/cm³, which stands in for the glass. Each face has 18 C–O bonds to the film. In r²SCAN the oxide's conduction band lies under the diamond's. The cell is one of 48 networks that were annealed by switching bonds under a model of springs, with four H atoms on chosen sorts of site. The learned potential PET-MAD relaxed the lowest, and r²SCAN chose among eight for a low energy, a clean gap, a small field in the channel and a usual density. The cell was aged until 47 anneals and pushes with PET-MAD proposed nothing that r²SCAN put 0.01 eV lower. r²SCAN then relaxed its atoms and its period. A real interface has many local structures, and this is only one.", "method": "XPS binding energies by ΔSCF in VASP 6.6.1, with plane waves to 420 eV and PAW potentials, in the screened hybrid HSE06, the meta-GGA r²SCAN and the GGA PBEsol, each self-consistent. A binding energy is the total energy with one core electron taken from one atom, less the ground state's, with the atoms held. The valence electrons relax about the hole. The hole is spherical and has no spin, and the other core electrons are frozen, so there are no multiplets, spin–orbit splittings, satellites or widths. The structures were relaxed beforehand in our DFT code's HSE06. The runs have the one k-point (¼, ¼, ¼). The electron leaves the cell, and the hole's periodic images are removed by this study's own solution of Komsa and Pasquarello's model, with the layers' calculated optical permittivities. That leaves a lone hole at its nearest interface, with the thick layer on each side going on for ever, and with any layer of under 8.5 Å between them as it is. No layer has free carriers. The PAW files are C, H, O and Si_GW. VASP's warning from BRMIX comes once, as a charged cell's run starts from neutral atoms' densities, and is harmless there. Where mixing didn't settle, a run went on by direct minimisation, and any error from FEXCP is that first try's.", "known_errors": "Against measurements, this study's HSE06 values (r²SCAN's at metals) were off on average by 0.32 eV (28.4%) in 55 shifts of atoms at interfaces or defects (with the right sign in 50 of the 51 of 0.3 eV or more), 0.33 eV (12.1%) in 16 shifts between layers (with the right sign in 16 of the 16 of 0.3 eV or more) and 0.42 eV (42% of a typical shift of 1 eV) in 38 lines counted from another element's or from a metal's Fermi level. Our marks are 25% with nine right signs in ten for each of the first two groups, and 0.5 eV for the third. By those, the first misses. Without GeO₂'s values, whose miss led us to change Ge's PAW file, the first group was 0.29 eV (26.6%) off, and the first misses. 49 more measured values have no calculated one. A measured peak's assignment to a bonding is itself often inferred, and some were measured on another shell, as Ga's and Ge's 3d. Of the shifts in the first two groups, Si's 36 were 0.20 eV (10.8%) off. As a test of the frozen core, HSE06's shifts between gas molecules were set against all-electron ΔSCF in PySCF: Si 2p was, on average over 5 shifts, 0.26 eV (12%) too large. In r²SCAN, a cell of twice the area moved six shifts in three clean stacks by up to 0.04 eV (4% of a shift of 1 eV), and a 4 × 4 mesh of k-points by up to 0.01. A shift between two layers includes this model's interface dipole. Its error can only be judged from the band offsets, which have the functional's own error too.", "conventions": "A shift is positive where the binding energy is higher, and counts from a layer's mean line in the clean stack: Si 2p from that of the amorphous SiO₂. A mean line is that of the layer's regular inner atoms, with their mean initial state and the mean screening of up to three of them. A shift's initial-state part is that of the core's Kohn–Sham level in the ground state, and its final-state part is the rest, which comes from how the hole is screened. Each binding energy is calculated as a difference from the same line in a gas, and put on an absolute scale by the measured Si 2p at 107.3 eV in SiH₄ (as given in Ozaki, arXiv:1607.05544, 2016). A shift uses no measured value. The valence edge of diamond is its bulk's, at the layer's middle in the clean stack, in each functional's own bands, and a crystal's includes spin–orbit coupling. Its distance from this cell's last filled level is our DFT code's, with r²SCAN's for PBEsol. A measurement from the Fermi level is higher by that level's height over the edge. An IAO charge is an atom's charge in our DFT code's intrinsic atomic orbitals, in HSE06, without the hole. Atoms keep their numbers in the clean stack. A depth counts from the plane that divides two layers, which an interface's own atoms can lie on either side of. Both interfaces are diamond(111) under SiO₂.", "mean_lines": [{"line": "Si 2p", "layer": "amorphous SiO₂", "inner_atoms": 12, "of_which_a_hole_counts_in_the_mean": 3, "shift_eV": "the zero", "Si 2p binding energy from the valence edge of diamond, eV": {"HSE06": 103.09, "r²SCAN": 103.65, "PBEsol": 103.57}, "standard_deviation_of_their_initial_state_shifts_in_PBEsol_eV": 0.12, "slope_of_the_layer's_initial_state_shifts_along_z_in_PBEsol_eV_per_nm": -0.17, "part of the line that is screening by the other layers, in the continuum model, eV": -0.18}], "atoms_with_a_hole": [{"atom": "Si212", "place": "4.4 Å into the amorphous SiO₂ from interface 1", "bonds_angstrom": {"O239": 1.605, "O269": 1.606, "O283": 1.615, "O251": 1.622}, "iao_charge": 1.85, "Si 2p shift, eV": {"HSE06": -0.15, "r²SCAN": -0.15, "PBEsol": -0.14}, "parts_of_PBEsol's_shift_eV": {"initial_state": -0.13, "final_state": -0.01}}, {"atom": "Si214", "place": "4.5 Å into the amorphous SiO₂ from interface 1", "bonds_angstrom": {"O268": 1.611, "O266": 1.613, "O285": 1.616, "O242": 1.619}, "iao_charge": 1.86, "Si 2p shift, eV": {"HSE06": 0.0, "r²SCAN": 0.0, "PBEsol": 0.0}, "parts_of_PBEsol's_shift_eV": {"initial_state": 0.0, "final_state": 0.0}}, {"atom": "Si225", "place": "4.6 Å into the amorphous SiO₂ from interface 2", "bonds_angstrom": {"O247": 1.599, "O245": 1.623, "O273": 1.627, "O244": 1.63}, "iao_charge": 1.86, "Si 2p shift, eV": {"HSE06": 0.15, "r²SCAN": 0.15, "PBEsol": 0.14}, "parts_of_PBEsol's_shift_eV": {"initial_state": 0.14, "final_state": 0.0}}, {"atom": "Si222", "place": "1.3 Å into the amorphous SiO₂ from interface 2", "bonds_angstrom": {"O271": 1.598, "O267": 1.603, "O278": 1.605, "O265": 1.608}, "iao_charge": 1.82, "Si 2p shift, eV": {"HSE06": -1.64, "r²SCAN": -1.66, "PBEsol": -1.58}, "parts_of_PBEsol's_shift_eV": {"initial_state": -1.23, "final_state": -0.35}}], "agreement_of_the_functionals_on_those_shifts": {"margin": 0.1, "all methods": {"on_each_atom's_sign": {"agree": 3, "disagree": 0, "too_close_to_tell": 1}, "on_each_pair's_order": {"agree": 6, "disagree": 0}}, "r²SCAN against HSE06": {"on_each_atom's_sign": {"agree": 3, "disagree": 0, "too_close_to_tell": 1}, "on_each_pair's_order": {"agree": 6, "disagree": 0}, "mean_difference": -0.005, "mean_absolute_difference_as_percent_of_the_mean_size": 1.0, "mean_absolute_difference_in_changes_between_atoms_as_percent_of_their_mean_size": 1.1}, "PBEsol against HSE06": {"on_each_atom's_sign": {"agree": 3, "disagree": 0, "too_close_to_tell": 1}, "on_each_pair's_order": {"agree": 6, "disagree": 0}, "mean_difference": 0.015, "mean_absolute_difference_as_percent_of_the_mean_size": 4.1, "mean_absolute_difference_in_changes_between_atoms_as_percent_of_their_mean_size": 4.0}}, "PBEsol's initial-state shifts of all the Si atoms, with no hole": [{"layer": "amorphous SiO₂", "bonded_to": "four O", "atoms": 24, "mean_eV": -0.59, "range_eV": [-1.31, 0.18]}], "median minutes for one hole on 32 CPUs, with each functional starting from the last one's orbitals": {"PBEsol": 1.8, "r²SCAN": 2.1, "HSE06": 9.9}, "run_times": ["single points of the ground state in VASP, in PBEsol, then r²SCAN, then HSE06 (294 atoms): 1,251 s on 32 vCPUs (AMD EPYC).", "single points with a core hole in VASP, in PBEsol, then r²SCAN, then HSE06, 4 runs (294 atoms): 733 to 1,240 s each on 32 vCPUs (AMD EPYC, Intel Xeon)."]}